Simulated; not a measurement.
{"formula": "LaSiP3", "space_group": "P2_1/c", "property": "Seebeck coefficient against doping and temperature", "of": {"carriers": "holes"}, "method": {"name": "Boltzmann equation at a constant relaxation time, on r²SCAN's bands with spin–orbit coupling", "program": "The DFT code and BoltzTraP2 26.3.1", "known_error": "In our tests on 18 doped crystals with gaps under 1 eV in r²SCAN, it missed 76 measured coefficients by 24 μV/K in the median, and nine in ten by under 100. Our checks add no k-points between the lines that a note describes, so a value can occasionally be off by several times what they show, above all where many bands cross near an edge, as in a supercell."}, "notes": ["Each mass is that of one parabolic band with as many holes and the same conductivity or Seebeck coefficient. Those are of the holes alone, and count the undoped crystal's own among them.", "While one sign of carrier conducts, the coefficient depends on how the relaxation time changes with energy, and not on its length. The second set of values has scattering in proportion to the density of states, which in doped crystals missed measurements by more, nearly always falling short, and sometimes had the wrong sign.", "The highest power factor is sought among the dopings of 10¹⁷ to 10²¹ per cm³ that give the coefficient the carriers' own sign, and leave the Fermi level within 0.5 eV of the gap.", "Doping only moves the Fermi level in the static crystal's bands, which is crude at 10²¹ per cm³. Phonon drag and polarons are left out, and whether the crystal can be so doped or so heated isn't calculated."], "caution": "Some of these results are doubtful; see the notes after them.", "values": {"net_doping_per_cm3": [1e+18, 1e+19, 1e+20, 1e+21], "seebeck_coefficient_microvolt_per_K": {"300 K": [621, 424, 233, 61], "600 K": [693, 495, 297, 105], "900 K": [364, 523, 332, 136]}, "seebeck_coefficient_with_scattering_by_density_of_states_microvolt_per_K": {"300 K": [546, 351, 178, 61], "600 K": [657, 461, 268, 88], "900 K": [-34, 480, 306, 113]}, "seebeck_coefficient_by_axis_microvolt_per_K": {"best conducting": {"300 K": [625, 427, 236, 57], "600 K": [690, 491, 293, 96], "900 K": [582, 518, 322, 122]}, "second": {"300 K": [607, 410, 223, 77], "600 K": [705, 509, 314, 136], "900 K": [-120, 529, 362, 174]}, "third": {"300 K": [588, 391, 207, 87], "600 K": [724, 528, 337, 190], "900 K": [null, 586, 416, 234]}}, "conductivity_over_relaxation_time_1e18_per_ohm_m_s": {"300 K": [0.036, 0.36, 3.5, 28], "600 K": [0.03, 0.3, 3.0, 25], "900 K": [0.042, 0.26, 2.6, 23]}, "conductivity_over_relaxation_time_by_axis_1e18_per_ohm_m_s": {"best conducting": {"300 K": [0.09, 0.9, 8.8, 72], "600 K": [0.076, 0.76, 7.4, 63], "900 K": [0.086, 0.64, 6.2, 53]}, "second": {"300 K": [0.014, 0.14, 1.3, 11], "600 K": [0.012, 0.12, 1.2, 11], "900 K": [0.032, 0.12, 1.1, 11]}, "third": {"300 K": [0.0035, 0.034, 0.31, 2.1], "600 K": [0.0028, 0.028, 0.27, 2.8], "900 K": [0.0082, 0.032, 0.32, 3.6]}}, "undoped_seebeck_coefficient_microvolt_per_K": {"600 K": -168, "900 K": -124}, "undoped_seebeck_coefficient_with_scattering_by_density_of_states_microvolt_per_K": {"600 K": -682, "900 K": -396}, "undoped_seebeck_coefficient_by_axis_microvolt_per_K": {"best conducting": {"600 K": 182, "900 K": 35}, "second": {"600 K": -403, "900 K": -225}, "third": {"600 K": -734, "900 K": -469}}, "undoped_conductivity_over_relaxation_time_1e18_per_ohm_m_s": {"600 K": 0.00083, "900 K": 0.036}, "undoped_conductivity_over_relaxation_time_by_axis_1e18_per_ohm_m_s": {"best conducting": {"600 K": 0.0012, "900 K": 0.052}, "second": {"600 K": 0.0011, "900 K": 0.044}, "third": {"600 K": 0.00028, "900 K": 0.011}}, "undoped_carriers_of_each_sign_per_cm3": {"600 K": 1.1e+16, "900 K": 5.6e+17}, "fermi_level_below_the_valence_band_top_eV": {"300 K": [-0.12, -0.06, 0.01, 0.12], "600 K": [-0.3, -0.18, -0.05, 0.11], "900 K": [-0.47, -0.31, -0.13, 0.09]}, "conductivity_mass_in_electron_masses": {"300 K": [0.78, 0.79, 0.81, 0.99], "600 K": [0.94, 0.94, 0.95, 1.1], "900 K": [1.1, 1.1, 1.1, 1.3]}, "seebeck_mass_in_electron_masses": {"300 K": [2.7, 2.7, 2.7, 2.1], "600 K": [2.3, 2.3, 2.3, 1.9], "900 K": [2.1, 2.1, 2.0, 1.8]}, "highest_power_factor_over_relaxation_time_1e10_W_per_m_K2_s": {"300 K": 22, "600 K": 37, "900 K": 46}, "doping_at_that_power_factor_per_cm3": {"300 K": 3e+20, "600 K": 4e+20, "900 K": 6e+20}, "seebeck_coefficient_at_that_power_factor_microvolt_per_K": {"300 K": 160, "600 K": 180, "900 K": 184}, "gap_of_these_bands_eV": 0.96}, "structure": {"cell": {"a": 4.359, "b": 12.88, "c": 7.904, "beta": 93.62}, "sites": [["La", "4e", 0.1724, 0.1876, 0.0402], ["Si", "4e", 0.4724, 0.5542, 0.82], ["P", "4e", 0.1601, 0.058, 0.4555], ["P", "4e", 0.3213, 0.7099, 0.7429], ["P", "4e", 0.3321, 0.526, 0.3986]], "relaxed_in": "r²SCAN", "starting_structure": "a calculated one from the Open Quantum Materials Database"}, "ground_state": {"method": "r²SCAN", "program": "dft", "energy_above_hull_meV_per_atom": 5, "magnetic_order": "none"}, "notes_on_the_results": {"notes": ["The undoped crystal's own electrons and holes change the coefficient by 10 μV/K or more up to 10¹⁸ per cm³ at 900 K, and the second set's often at heavier doping and lower temperature too. Those values hang on the gap, and on giving electrons and holes the same relaxation time. r²SCAN usually makes a gap too narrow. HSE06 gives these bands a gap of 1.27 eV.", "The bands have a gap of 0.96 eV, against a gap of 0.96 eV without spin–orbit coupling. r²SCAN puts empty f bands too low and filled ones too high, so these results would be unreliable if the narrow f bands of La lay near a band edge, which this calculation doesn't tell.", "The sums count the calculated bands' states within 1.2 eV of the band edges, with BoltzTraP2's limit on the Fermi function's argument (fd._FD_XMAX) set to 60. For the second set, our script finds the mean squared velocity at each energy in bins of 0.005 meV, on up to eight randomly shifted k-meshes.", "BoltzTraP2 interpolated the bands from 798 k-points that symmetry leaves distinct, and misses further points near the edges by about 1 meV. The crystal's lattice planes lie up to 12.9 Å apart, so each k-point near a band edge was put on a line of 12 across the zone, at right angles to those planes. As a check, the sums were repeated with lines of half as many, and with a Fourier series that is smoother from one line to the next, each time with other random shifts. That changes the given tables of Seebeck coefficients and conductivities by 5% or less, with a coefficient's size taken as at least 86 μV/K and at most 500. Any that it changes by over 5%, or doesn't give, is null, as is an axis's coefficient wherever its conductivity is. So is any mass or power factor that rests on one, or itself changes by over 10%, or whose best doping isn't settled.", "The undoped values hang on the gap, and the coefficient above all on the assumption that electrons and holes have the same relaxation time. At 600 K they hold only for a perfect crystal, since a real one's defects can outnumber so few carriers. At 300 K so few carriers cross the gap that they aren't given.", "The values without an axis are for grains of all orientations side by side. In so low a symmetry the axes are the conductivity's principal ones, which are found anew at each doping and temperature. It can conduct under 5% as well along the third as it does at best, so the coefficient there is of little use, and a few carriers of the other sign can set it.", "The remaining notes are on the crystal's structure and ground state.", "The crystal lies 5 meV per atom above another structure of this formula, one from the Materials Project in space group Pna2_1.", "At its size, the gap in r²SCAN is typically 20 to 40% too narrow, by our tests, and can be under half the real one."]}, "run_times": {"this_property": ["r²SCAN+SOC single point with band energies, 5 runs (20 atoms, 48 k-points): from 53 s (bands at 38 k-points) to 4.6 min (bands at 169 k-points) on 16 vCPUs, summing to 16 min.", "BoltzTraP2, band interpolation and Boltzmann transport, 3 runs (20 atoms, 16 bands): from 15 s to 17 s (both of those: 798 irreducible k-points) on 4 vCPUs (AMD EPYC), summing to 47 s.", "Together these used 4.4 vCPU-hours."]}}